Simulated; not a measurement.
{"formula": "Ba3Pd2", "space_group": "R-3c", "property": "Bader charges", "method": {"name": "r²SCAN, with Bader's analysis of the density", "program": "our DFT code", "known_error": "In our tests on over 100 crystals, our DFT code's and VASP's mean charges of an element differed by 0.01 e in the median, and by about 0.3 e at most, in perchlorates, where our DFT code's match a calculation with all the electrons."}, "notes": ["A Bader charge is not an oxidation state: in a salt it's usually smaller, and in an alloy it also counts how the atoms share the space.", "Our own script averages the atoms' charges, and gives any maximum of the density on a bond between two like atoms of a non-metal or metalloid to those atoms.", "Electrons between the atoms, as in an electride, count as an atom's unless the density has a maximum there."], "caution": "The crystal's structure or ground state is in some doubt; see the notes after the results.", "values": {"mean_charges_e": {"Ba": 1.04, "Pd": -1.55}, "mean_basin_volumes_Å3": {"Ba": 37.2, "Pd": 44.4}}, "structure": {"cell": {"a": 7.861, "c": 22.466}, "sites": [["Ba", "18e", 0.3222, 0, 0.25], ["Pd", "12c", 0, 0, 0.1633]], "relaxed_in": "r²SCAN", "starting_structure": "a calculated one from the Alexandria database"}, "ground_state": {"method": "r²SCAN", "program": "our DFT code", "energy_above_hull_meV_per_atom": 41, "magnetic_order": "ferromagnetic", "kind_of_order_is_decided_in_this_method": false}, "notes_on_the_results": {"notes": ["The remaining notes are on the crystal's structure and ground state.", "Another structure of this formula, one built by analogy with a form of Ca₃Pd₂, in space group R-3, lies 34 meV per atom below the crystal.", "The magnetic order is undecided, since no order with opposed spins was tried. DFT often gives a metal weak moments that the real one lacks, so this one's may not be real."]}, "run_times": {"this_property": ["Our DFT code, r²SCAN single point with Bader charges (10 atoms, 245 k-points, spin-polarised): 51 s on 16 vCPUs (Intel Xeon)."]}}